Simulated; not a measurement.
{"formula": "Cu3Ga", "space_group": "I4/mmm", "property": "orbital make-up of the electronic states", "method": {"name": "r²SCAN, with Löwdin's projections of the states", "program": "our DFT code", "known_error": "In our tests on 61 crystals, our DFT code and VASP agreed within 0.05 eV on a centre and 1 point on a share nine times in ten, but another choice of orbitals often changes a share by 10 to 60% of itself, and typically moves a centre by 0.1 eV, or by 0.3 for an early metal's d and 0.7 for a metal's p."}, "notes": ["Our DFT code projects the states on free atoms' orbitals, made orthogonal by Löwdin's method, and our own script averages over energy, so counts and shares are approximate.", "A shell's centre is the mean energy of the middle 80% of its filled states, over all its element's atoms, and its marks are the means around their 10% and 90% points. Its count includes its share of the bonds, so a formally empty shell has one too.", "Energies are from the Fermi level, and states are counted down to −12 eV, or −17 for Ga 4s and Ga 4p. A shell may have gaps between its marks, so its centre is a mean and needn't be a level. Weight in a distant band can pull a mark far out, and the centre too.", "Densities of states are of both spins, and are converged to about 5%, except beside narrow peaks and in dips. Those at the Fermi level are averaged over about 0.1 eV, so beside a steep edge they take in its tail.", "The rest of the states lies in shells that aren't named, such as most elements' outer s, or in no orbital, as between the atoms. Most metals' empty p shells aren't projected on, so their neighbours' counts and shares take in part of that weight."], "caution": "The crystal's structure or ground state is in some doubt; see the notes after the results.", "structure": {"cell": {"a": 3.655, "c": 7.267}, "sites": [["Cu", "2a", 0, 0, 0], ["Cu", "4d", 0, 0.5, 0.25], ["Ga", "2b", 0, 0, 0.5]], "relaxed_in": "r²SCAN", "starting_structure": "a calculated one from the Alexandria database"}, "values": {"filled_shells": {"Cu 3d": {"electrons_per_atom": 9.7, "centre_eV": -3.41, "lower_mark_eV": -4.8, "upper_mark_eV": -2.2}, "Ga 4s": {"electrons_per_atom": 1.3, "centre_eV": -7.29, "lower_mark_eV": -10.0, "upper_mark_eV": -1.5}, "Ga 4p": {"electrons_per_atom": 2.9, "centre_eV": -4.07, "lower_mark_eV": -7.5, "upper_mark_eV": -0.6}}, "states_at_the_fermi_level_per_eV_per_atom": 0.28, "mean_states_per_eV_per_atom_in_ranges_from_the_fermi_level": {"−1.5 to 0 eV": 0.33, "−0.3 to 0 eV": 0.29, "0 to 0.3 eV": 0.28, "0 to 1.5 eV": 0.23}, "shares_at_the_fermi_level_percent": {"Ga 4p": 39, "Cu 3d": 25, "Ga 4s": 8, "the rest": 27}, "states_at_the_fermi_level_per_eV_per_atom_of_its_element": {"Cu 3d": 0.094, "Ga 4s": 0.088, "Ga 4p": 0.44}}, "ground_state": {"method": "r²SCAN", "program": "our DFT code", "energy_above_hull_meV_per_atom": 7, "magnetic_order": "none"}, "notes_on_the_results": {"notes": ["Within 1.5 eV of the Fermi level the density of states, per eV and atom and averaged over about 0.1 eV, is highest (0.38) at −1.15 eV. Within 1.5 eV of the Fermi level it is lowest (0.19) at +0.80 eV.", "The remaining notes are on the crystal's structure and ground state.", "The crystal lies 7 meV per atom above another structure of this formula, one built by analogy with a form of Cu₃Al, in space group Pmmn."]}, "run_times": {"this_property": ["Our DFT code, r²SCAN single point with density of states (4 atoms, 11×11×11 k-mesh, 20×20×20 k-mesh for the density of states): 31 s on 4 vCPUs (AMD EPYC)."]}}